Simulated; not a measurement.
{"formula": "La3AuO6", "space_group": "P2/m", "property": "elastic stiffness", "method": {"name": "r²SCAN, from the stresses under strains of about 1% with the atoms relaxed, at 0 K", "program": "dft", "known_error": "In our tests of r²SCAN on semiconductors and insulators without moments, the bulk modulus was typically 6% from the measured one (167 crystals), and the shear modulus 4%, mostly too high (57)."}, "notes": ["The constants are the independent ones, in Voigt's notation, with x along a and y in the plane of a and b.", "The first three moduli are a polycrystal's, as Hill's means of Reuss's and Voigt's bounds, and they give the sound speeds and the Debye temperature. The hydrostatic bulk modulus is a single crystal's, in the limit of zero pressure. The minimum conductivity is Cahill's estimate of what vibrations alone would carry in the same solid fully disordered, at high temperature, and isn't the crystal's.", "An elastically stable crystal can still have unstable vibrations.", "The values leave out spin–orbit coupling.", "The remaining notes are on the crystal's structure and ground state.", "In our tests on compounds of Rh, Ir, Pd, Pt or Au with oxygen or a halogen, the gap in r²SCAN was typically 30 to 50% narrower than HSE06's, which may itself be too wide."], "caution": "Some of these results are doubtful; see the notes after them.", "structure": {"cell": {"a": 3.993, "b": 5.75, "c": 6.978, "beta": 104.17}, "sites": [["La", "1a", 0, 0, 0], ["La", "2n", 0.3859, 0.5, 0.726], ["Au", "1c", 0, 0, 0.5], ["O", "2j", 0.5, 0.2536, 0], ["O", "4o", 0.1378, 0.2494, 0.3335]], "relaxed_in": "r²SCAN", "starting_structure": "a calculated one, made by putting other elements into a structure from the Materials Project or the Crystallography Open Database and relaxing it with the learned potential PET-OMat"}, "values": {"bulk_modulus_GPa": 123, "shear_modulus_GPa": 45.2, "young_modulus_GPa": 121, "poisson_ratio": 0.34, "elastically_stable": true, "elastic_constants_GPa": {"C11": 200, "C12": 96.6, "C13": 102, "C22": 283, "C23": 62.1, "C33": 160, "C44": 17.5, "C55": 71.9, "C66": 51.8, "C15": -12.7, "C25": -12.0, "C35": -31.1, "C46": -7.1}, "density_g_per_cm3": 7.59, "hydrostatic_bulk_modulus_GPa": 116, "bulk_modulus_bounds_GPa": [116, 129], "shear_modulus_bounds_GPa": [36.8, 53.7], "universal_anisotropy_index": 2.4, "bulk_over_shear_modulus": 2.71, "young_moduli_along_x_y_z_GPa": [121, 235, 98.3], "linear_compressibilities_along_x_y_z_per_TPa": [1.69, 1.99, 4.95], "longitudinal_sound_speed_km_per_s": 4.91, "transverse_sound_speed_km_per_s": 2.44, "mean_sound_speed_km_per_s": 2.74, "debye_temperature_K": 327, "minimum_lattice_thermal_conductivity_W_per_m_K": 0.88}, "ground_state": {"method": "r²SCAN", "program": "dft", "energy_above_hull_meV_per_atom": 0, "magnetic_order": "none"}, "notes_on_the_results": {"notes": ["The crystal is so anisotropic that its polycrystal's shear modulus, and what follows from that, is only a rough guide.", "The remaining notes are on the crystal's structure and ground state.", "The crystal's relaxation began in space group P-1 with 10 atoms in the primitive cell, and ended within 0.03 Å of the higher symmetry of space group P2/m."]}, "run_times": {"this_property": ["r²SCAN relaxation in a fixed cell for the elastic constants, 13 runs (10 atoms, 128 k-points): from 8 s (1 step) to 17 s (4 steps) on 16 vCPUs, summing to 3.0 min."]}}